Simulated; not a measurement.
{"material": "amorphous La₀.₆Ta₀.₄O₁.₉ on monolayer MoS₂", "family": "amorphous insulators on monolayer channels", "design": {"channel": "MoS2", "host": "La", "guest": "Ta", "share": 0.4, "nitrogen": 0}, "what": "one periodic stack of amorphous La₀.₆Ta₀.₄O₁.₉ and monolayer MoS₂, with two interfaces", "formula": "La22Mo12Ta14H8O72S24", "method": "A stack is periodic, with one perfect trigonal prismatic sheet of 12 formula units between the two faces of a film of the insulator. The film was melted and quenched alone by the learned potential PET-MAD, with every mass set to 25 u, and four hydrogens on each face, which extra anions balance (two H₂O in an oxide). Restraints kept it within 21 Å, the anions apart, and each hydrogen on an anion near its face. That potential, with D3's dispersion, laid the sheet on the film and set the stack's height. Then r²SCAN+rVV10 relaxed its atoms for up to about eight steps at Γ, and r²SCAN at one other k-point lined up the sheet and the film's middle by the potentials at their atoms. The insulator's edges are medians over 6 cells of the glass alone, which PET-MAD quenched and r²SCAN relaxed. They are from PBE0 with 1/ε∞ of exact exchange, in one snapshot of PET-MAD's zero-point and 300 K vibrations. The sheet is cut from the 2H crystal, as r²SCAN+rVV10 relaxes that. Its edges are the free sheet's in HSE06, each moved as spin–orbit coupling moves r²SCAN's. The code is our DFT code, but for the crystal, the spin–orbit shifts and the glass's ε∞, which are VASP's.", "check_against_measurements": {"summary": "This method failed its check, against 20 barriers for holes by photoemission on MoS₂ and WS₂ of one or more layers. A change of insulator was 1.31 eV off (root mean square), where 0.5 was allowed and predicting no change gives 1.28. The values were 1.0 eV off, and the worst, one each of TiO₂ and ZnO, 2.5 eV. Three changes of channel on silica were 0.95 eV off, against 0.57. Six conduction edges by internal photoemission were from 0.4 eV too low to 1.4 eV too high. These figures are from before hydrogen was tethered to the anions in the melt. The channel's gap, which the barrier for electrons subtracts, is unchecked, as are the density, the permittivity and the bonds.", "properties": {}}, "caveats": ["The barriers rest on the dipoles of the film's faces, which the potential and the assumed amount of hydrogen set, and the standard errors leave that out. The potential feels no long-range field, and nothing keeps a film unpolarised. So a stack's barriers are for the film's middle, between faces whose own can differ by 2 eV. An insulator that is grown on a sheet may meet it quite differently, and its screening of the sheet's gap isn't included.", "A stack has a gap if r²SCAN gives it over 0.3 eV at its one k-point. The others are averaged in, and the mean is unsound if they are the majority.", "By our own rule, a cell is partly crystallised if its cations' strongest Bragg peak is over half a perfect crystal's. Glassy ones have 0.15 to 0.4 of it, and some lie between.", "The hybrid's gaps of these glasses can miss those of real films by about 2 eV either way. Silica's is 9.9 eV against a measured 8.9 (Afanas'ev and Stesmans, 2000).", "The quick quench leaves defects in some films, such as molecules of water, or silicon with under four anions."], "this_stack": {"electron_barrier_ev": 3.232, "hole_barrier_ev": 0.553, "r2scan_gap_at_one_k_point_ev": 1.79}, "mean_of_all_stacks": {"electron_barrier_ev": 3.2, "hole_barrier_ev": 0.585, "percent_with_a_gap": 100.0}, "partly_crystallised": false, "strongest_bragg_peak_of_the_cations": 0.362, "closest_pair_across_without_hydrogen": {"atoms": "S–O", "angstrom": 2.93}, "hydrogens_on_no_anion": 0, "oxygens_with_two_or_more_hydrogens": 1, "quench_ps": 14.7, "structure_from_learned_potential": {"lattice_angstrom": [[11.0, 0.0, 0.0], [-5.5, 9.526, 0.0], [0.0, 0.0, 24.047]], "sites_fractional": [["Mo", 0.188, 0.6858, 0.0653], ["S", 0.8541, 0.3519, 0.0015], ["S", 0.8552, 0.3524, 0.1308], ["Mo", 0.3574, 0.02, 0.0657], ["S", 0.0205, 0.6857, 0.0013], ["S", 0.0226, 0.6858, 0.1307], ["Mo", 0.1864, 0.1855, 0.0662], ["S", 0.8542, 0.853, 0.0027], ["S", 0.8543, 0.8521, 0.1314], ["Mo", 0.3538, 0.5185, 0.0654], ["S", 0.0197, 0.1841, 0.0017], ["S", 0.0222, 0.1877, 0.1313], ["Mo", 0.5227, 0.8538, 0.066], ["S", 0.1871, 0.518, 0.0006], ["S", 0.1855, 0.5189, 0.1294], ["Mo", 0.5221, 0.3511, 0.0657], ["S", 0.1891, 0.0192, 0.0021], ["S", 0.1894, 0.0196, 0.1298], ["Mo", 0.6879, 0.6852, 0.066], ["S", 0.3541, 0.3513, 0.0017], ["S", 0.3544, 0.3512, 0.1302], ["Mo", 0.8547, 0.0201, 0.0672], ["S", 0.5219, 0.6871, 0.0016], ["S", 0.5216, 0.6855, 0.1296], ["Mo", 0.6882, 0.1851, 0.0664], ["S", 0.3558, 0.8527, 0.0008], ["S", 0.3546, 0.8528, 0.1302], ["Mo", 0.8547, 0.5186, 0.0663], ["S", 0.5237, 0.1855, 0.001], ["S", 0.5224, 0.186, 0.1305], ["Mo", 0.0209, 0.8519, 0.0665], ["S", 0.6888, 0.5187, 0.0016], ["S", 0.6876, 0.519, 0.1308], ["Mo", 0.0205, 0.3509, 0.0657], ["S", 0.6895, 0.0198, 0.0017], ["S", 0.6878, 0.0198, 0.1313], ["O", 0.3203, 0.5745, 0.4749], ["O", 0.6107, 0.942, 0.533], ["O", 0.4092, 0.2822, 0.671], ["O", 0.2825, 0.4632, 0.8225], ["La", 0.1853, 0.314, 0.2888], ["La", 0.3464, 0.8099, 0.7082], ["O", 0.5399, 0.9046, 0.6378], ["La", 0.3516, 0.45, 0.7247], ["O", 0.5318, 0.9527, 0.4315], ["O", 0.1924, 0.3894, 0.6444], ["La", 0.9356, 0.0963, 0.6866], ["Ta", 0.733, 0.9934, 0.8232], ["O", 0.1754, 0.2508, 0.8808], ["O", 0.4234, 0.3518, 0.3139], ["Ta", 0.079, 0.4776, 0.6572], ["O", 0.269, 0.7708, 0.4478], ["Ta", 0.665, 0.844, 0.5909], ["O", 0.3283, 0.9776, 0.6264], ["La", 0.6487, 0.9031, 0.3596], ["O", 0.7502, 0.8312, 0.6618], ["O", 0.9413, 0.5265, 0.7168], ["O", 0.8583, 0.0606, 0.5958], ["O", 0.9439, 0.5281, 0.3576], ["La", 0.8525, 0.2513, 0.5526], ["O", 0.4617, 0.0907, 0.7189], ["O", 0.9091, 0.8834, 0.7455], ["O", 0.0006, 0.7911, 0.5724], ["O", 0.1995, 0.5352, 0.3232], ["Ta", 0.4581, 0.2512, 0.5045], ["O", 0.1319, 0.6692, 0.6385], ["La", 0.9576, 0.7406, 0.6657], ["O", 0.5011, 0.4501, 0.5063], ["Ta", 0.6985, 0.7583, 0.7393], ["La", 0.6608, 0.3359, 0.6768], ["O", 0.0876, 0.0782, 0.258], ["Ta", 0.5188, 0.2604, 0.2906], ["O", 0.9576, 0.2892, 0.2792], ["O", 0.7138, 0.3391, 0.7839], ["O", 0.2075, 0.5607, 0.7191], ["O", 0.2913, 0.2121, 0.5442], ["La", 0.484, 0.1465, 0.814], ["O", 0.7869, 0.8245, 0.5415], ["O", 0.9255, 0.611, 0.4685], ["O", 0.7843, 0.8111, 0.3326], ["O", 0.1514, 0.8912, 0.3497], ["O", 0.5758, 0.7429, 0.4417], ["Ta", 0.4769, 0.9931, 0.5836], ["Ta", 0.0894, 0.3161, 0.8273], ["La", 0.9604, 0.5129, 0.2644], ["O", 0.6945, 0.8048, 0.8228], ["O", 0.9228, 0.7002, 0.2726], ["O", 0.4003, 0.8486, 0.3298], ["La", 0.4641, 0.4989, 0.4082], ["O", 0.6829, 0.4016, 0.2578], ["O", 0.0471, 0.2251, 0.5108], ["O", 0.9002, 0.3066, 0.6585], ["O", 0.4586, 0.3719, 0.7968], ["Ta", 0.8949, 0.4879, 0.7911], ["O", 0.211, 0.7057, 0.244], ["O", 0.6639, 0.3343, 0.5039], ["La", 0.9251, 0.7521, 0.3824], ["O", 0.9088, 0.1411, 0.8463], ["La", 0.7492, 0.5945, 0.5338], ["O", 0.6821, 0.5351, 0.3788], ["La", 0.0843, 0.8941, 0.8051], ["O", 0.004, 0.4316, 0.8333], ["O", 0.4795, 0.6427, 0.3326], ["O", 0.5057, 0.7009, 0.7306], ["O", 0.0669, 0.463, 0.5718], ["La", 0.1188, 0.6896, 0.5386], ["O", 0.2466, 0.1153, 0.7638], ["O", 0.3477, 0.5241, 0.237], ["O", 0.5237, 0.6599, 0.5835], ["O", 0.1683, 0.3159, 0.3927], ["O", 0.9195, 0.6491, 0.8218], ["O", 0.623, 0.1778, 0.5998], ["La", 0.2902, 0.4307, 0.5536], ["O", 0.6957, 0.5945, 0.7267], ["Ta", 0.3529, 0.692, 0.2858], ["O", 0.0336, 0.9825, 0.8907], ["O", 0.1672, 0.8718, 0.7167], ["O", 0.7796, 0.5198, 0.6174], ["O", 0.4183, 0.2379, 0.4303], ["O", 0.4085, 0.2243, 0.8896], ["O", 0.0112, 0.0146, 0.4437], ["La", 0.751, 0.3708, 0.4109], ["La", 0.1571, 0.8974, 0.256], ["La", 0.6667, 0.6302, 0.2772], ["O", 0.5594, 0.8077, 0.2514], ["O", 0.5963, 0.0224, 0.8512], ["La", 0.355, 0.9901, 0.3999], ["O", 0.3077, 0.8807, 0.8102], ["O", 0.1131, 0.0491, 0.6506], ["O", 0.7291, 0.0063, 0.7476], ["Ta", 0.3855, 0.3703, 0.865], ["O", 0.5732, 0.1879, 0.3493], ["O", 0.0905, 0.267, 0.7552], ["O", 0.8625, 0.1121, 0.3776], ["Ta", 0.4527, 0.7931, 0.4789], ["La", 0.1236, 0.5347, 0.4124], ["La", 0.0372, 0.0171, 0.5485], ["O", 0.4211, 0.0583, 0.5137], ["O", 0.9304, 0.3234, 0.4485], ["O", 0.3885, 0.1072, 0.2516], ["Ta", 0.2875, 0.0877, 0.6903], ["O", 0.5244, 0.5402, 0.8984], ["Ta", 0.0062, 0.1816, 0.4308], ["O", 0.3588, 0.794, 0.5504], ["H", 0.9888, 0.0386, 0.2505], ["H", 0.5788, 0.867, 0.2192], ["H", 0.3445, 0.5291, 0.1971], ["H", 0.904, 0.2251, 0.3092], ["H", 0.5773, 0.6268, 0.8777], ["H", 0.085, 0.0872, 0.8947], ["H", 0.3411, 0.8469, 0.8401], ["H", 0.9724, 0.9409, 0.9224]]}, "structure_after_r2scan": {"lattice_angstrom": [[11.0, 0.0, 0.0], [-5.5, 9.526, 0.0], [0.0, 0.0, 24.047]], "sites_fractional": [["Mo", 0.207, 0.7071, 0.0626], ["S", 0.8722, 0.3722, 0.9985], ["S", 0.8745, 0.3739, 0.1287], ["Mo", 0.3749, 0.0403, 0.0639], ["S", 0.0395, 0.7069, 0.998], ["S", 0.041, 0.7065, 0.128], ["Mo", 0.2057, 0.2051, 0.0635], ["S", 0.8718, 0.8727, 0.9995], ["S", 0.8724, 0.871, 0.1291], ["Mo", 0.3729, 0.5392, 0.0625], ["S", 0.0378, 0.2039, 0.999], ["S", 0.0408, 0.2075, 0.129], ["Mo", 0.5401, 0.8728, 0.064], ["S", 0.206, 0.5391, 0.9973], ["S", 0.2054, 0.5403, 0.1267], ["Mo", 0.5408, 0.3721, 0.0629], ["S", 0.2089, 0.0397, 0.9992], ["S", 0.2067, 0.0392, 0.1285], ["Mo", 0.7056, 0.7049, 0.0631], ["S", 0.3719, 0.3711, 0.9986], ["S", 0.3738, 0.3716, 0.1275], ["Mo", 0.8728, 0.0392, 0.0648], ["S", 0.5401, 0.7079, 0.9983], ["S", 0.5392, 0.7039, 0.1277], ["Mo", 0.7068, 0.206, 0.0643], ["S", 0.3751, 0.8744, 0.9982], ["S", 0.3728, 0.8724, 0.1286], ["Mo", 0.8732, 0.5399, 0.0634], ["S", 0.5419, 0.2053, 0.9986], ["S", 0.5408, 0.207, 0.1288], ["Mo", 0.04, 0.873, 0.0635], ["S", 0.7071, 0.5391, 0.998], ["S", 0.7058, 0.5391, 0.1284], ["Mo", 0.0396, 0.3724, 0.063], ["S", 0.7072, 0.0395, 0.9993], ["S", 0.706, 0.039, 0.1296], ["O", 0.3128, 0.5686, 0.4751], ["O", 0.6023, 0.9353, 0.5332], ["O", 0.3996, 0.2741, 0.6731], ["O", 0.2766, 0.4547, 0.824], ["La", 0.1795, 0.3055, 0.2919], ["La", 0.3418, 0.8042, 0.7092], ["O", 0.533, 0.8981, 0.6378], ["La", 0.3437, 0.4436, 0.7255], ["O", 0.5261, 0.9462, 0.4317], ["O", 0.1871, 0.3854, 0.645], ["La", 0.9264, 0.0895, 0.6878], ["Ta", 0.7276, 0.9853, 0.8248], ["O", 0.179, 0.2457, 0.8826], ["O", 0.4215, 0.3471, 0.312], ["Ta", 0.072, 0.4731, 0.658], ["O", 0.2625, 0.7661, 0.4491], ["Ta", 0.6595, 0.8403, 0.5914], ["O", 0.3199, 0.9711, 0.6274], ["La", 0.6411, 0.8945, 0.3603], ["O", 0.7438, 0.825, 0.663], ["O", 0.9358, 0.5201, 0.7174], ["O", 0.8482, 0.0538, 0.5971], ["O", 0.9351, 0.5207, 0.3583], ["La", 0.8453, 0.247, 0.5539], ["O", 0.4543, 0.0821, 0.72], ["O", 0.9003, 0.8759, 0.749], ["O", 0.9935, 0.7869, 0.5725], ["O", 0.1885, 0.5296, 0.322], ["Ta", 0.4522, 0.2451, 0.5057], ["O", 0.1259, 0.6648, 0.6396], ["La", 0.9507, 0.7354, 0.666], ["O", 0.4954, 0.4445, 0.5061], ["Ta", 0.6913, 0.7499, 0.7399], ["La", 0.6527, 0.3319, 0.6775], ["O", 0.0695, 0.0627, 0.2689], ["Ta", 0.5146, 0.2535, 0.2881], ["O", 0.9533, 0.2821, 0.2763], ["O", 0.7066, 0.3303, 0.7836], ["O", 0.2001, 0.5544, 0.7203], ["O", 0.2869, 0.2092, 0.5458], ["La", 0.4779, 0.1395, 0.8148], ["O", 0.7813, 0.8219, 0.5414], ["O", 0.9171, 0.6039, 0.468], ["O", 0.783, 0.8091, 0.3316], ["O", 0.1476, 0.8838, 0.3506], ["O", 0.569, 0.7356, 0.4427], ["Ta", 0.4677, 0.9861, 0.5843], ["Ta", 0.0843, 0.3034, 0.8285], ["La", 0.9586, 0.5072, 0.2664], ["O", 0.6842, 0.7953, 0.8243], ["O", 0.9216, 0.6952, 0.2713], ["O", 0.3907, 0.841, 0.3293], ["La", 0.4548, 0.4916, 0.4097], ["O", 0.679, 0.3946, 0.2553], ["O", 0.0389, 0.2197, 0.5118], ["O", 0.8942, 0.3007, 0.6598], ["O", 0.4564, 0.3672, 0.7972], ["Ta", 0.8888, 0.4766, 0.7914], ["O", 0.2095, 0.7014, 0.24], ["O", 0.6579, 0.3277, 0.5052], ["La", 0.9207, 0.747, 0.384], ["O", 0.9094, 0.1225, 0.8493], ["La", 0.7419, 0.5912, 0.5341], ["O", 0.6757, 0.5323, 0.3772], ["La", 0.077, 0.8801, 0.8055], ["O", 0.9941, 0.4138, 0.8333], ["O", 0.4708, 0.6352, 0.3326], ["O", 0.4988, 0.6946, 0.7319], ["O", 0.0592, 0.4586, 0.5726], ["La", 0.1121, 0.6851, 0.5397], ["O", 0.2429, 0.1051, 0.7671], ["O", 0.3399, 0.5144, 0.2366], ["O", 0.52, 0.654, 0.5838], ["O", 0.1637, 0.3116, 0.3937], ["O", 0.913, 0.6359, 0.8239], ["O", 0.6127, 0.1711, 0.6007], ["La", 0.2868, 0.428, 0.5549], ["O", 0.688, 0.5863, 0.7263], ["Ta", 0.3458, 0.6856, 0.2855], ["O", 0.054, 0.9844, 0.8945], ["O", 0.1606, 0.8643, 0.7184], ["O", 0.7737, 0.5139, 0.6171], ["O", 0.4155, 0.2328, 0.431], ["O", 0.4146, 0.2291, 0.8924], ["O", 0.008, 0.0107, 0.4453], ["La", 0.7418, 0.3639, 0.412], ["La", 0.1533, 0.8927, 0.258], ["La", 0.659, 0.6182, 0.2807], ["O", 0.5508, 0.8015, 0.2506], ["O", 0.5941, 0.018, 0.8539], ["La", 0.3521, 0.9871, 0.4013], ["O", 0.304, 0.8741, 0.8123], ["O", 0.1035, 0.0392, 0.6536], ["O", 0.7224, 0.0024, 0.7497], ["Ta", 0.3876, 0.3716, 0.8653], ["O", 0.5656, 0.1802, 0.3476], ["O", 0.0866, 0.2568, 0.7562], ["O", 0.8589, 0.1031, 0.377], ["Ta", 0.4453, 0.7864, 0.4797], ["La", 0.1167, 0.5306, 0.4132], ["La", 0.0309, 0.014, 0.5498], ["O", 0.4121, 0.0502, 0.5139], ["O", 0.9214, 0.3146, 0.448], ["O", 0.385, 0.1038, 0.247], ["Ta", 0.2794, 0.0793, 0.6923], ["O", 0.5243, 0.5459, 0.8983], ["Ta", 0.9999, 0.1766, 0.4314], ["O", 0.3519, 0.7849, 0.5516], ["H", 0.9728, 0.0072, 0.2825], ["H", 0.5696, 0.8697, 0.2218], ["H", 0.3327, 0.5198, 0.197], ["H", 0.8952, 0.2078, 0.3025], ["H", 0.5798, 0.6294, 0.8756], ["H", 0.1082, 0.0928, 0.8931], ["H", 0.3377, 0.8373, 0.8412], ["H", 0.9601, 0.9597, 0.9056]]}, "definitions": "The barrier for holes is the channel's valence edge less the insulator's, and that for electrons is the insulator's conduction edge less the channel's. By our own rule, the glass's valence edge passes over one filled level for every 20 anions, which in oxides usually puts it 0.2 to 0.7 eV under the highest, and with nitrogen can put it further. Its conduction edge passes over up to as many empty levels that are spread over fewer than ten atoms.", "run_times": ["r²SCAN and HSE06 on the channel in our DFT code, 2 runs (3 to 12 atoms): 8 to 30 s each on 16 vCPUs (AMD EPYC, Intel Xeon).", "melt, quench and vibrations of the glass with PET-MAD, 6 runs (93 atoms): 707 to 1,874 s each on 4 vCPUs (AMD EPYC, Intel Xeon).", "r²SCAN relaxation of the glass in our DFT code, 6 runs (93 atoms): 169 to 746 s each on 16 vCPUs (AMD EPYC, Intel Xeon).", "levels of the glass in our DFT code, once with HSE06 and twice with dielectric-dependent PBE0, 6 runs (93 atoms): 213 to 417 s each on 16 vCPUs (AMD EPYC, Intel Xeon).", "melt and quench of the film with PET-MAD, 16 runs (116 atoms): 1,809 to 2,712 s each on 4 vCPUs (AMD EPYC).", "relaxation of the sheet on the film with PET-MAD and D3, 16 runs (152 atoms): 348 to 884 s each on 4 vCPUs (AMD EPYC).", "r²SCAN+rVV10 relaxation of the stack in our DFT code, 16 runs (152 atoms): 69 to 183 s each on 16 vCPUs (AMD EPYC, Intel Xeon)."]}